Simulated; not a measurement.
{"material": "amorphous SiO₂/largely crystalline HfO₂ with an oxide layer of 75% Sn and 25% Tm", "family": "dipole layers between amorphous silica and largely crystalline hafnia", "design": {"dopant": "Sn", "codopant": "Tm", "share": 25}, "added_cations_1e14_per_cm2": {"Sn": 5.44, "Tm": 1.81}, "method": "Learned potentials made this structure. NEP89 quenched the two films, and PET-MAD relaxed them, and then, with every mass set to 25 u, melted the middle of the stack at 5000 K, held it at 3200 K for 4.5 ps, cooled it to 1400 K in 9 ps and then to 100 K, and relaxed it. r²SCAN in our DFT code at 500 eV (PAW, Γ point, dipole correction) then relaxed it for up to 12 steps, towards 0.12 eV/Å. Atoms tagged 0 stayed where the potentials put them, and those tagged 2 moved as one body. The undoped stacks' and crystalline oxides' values were calculated beforehand in our DFT code, with the same PAW files. A threshold shift is the vacuum step of a blank, which is the same stack with a layer of HfO₂, less this stack's. The learned potential is poor for open 4f shells, so it melted Lu in place of Tm, and only the DFT relaxation tells the two apart. There Tm is trivalent, with its 4f electrons held in the core, so their levels are left out of the gap.", "check_against_measurements": "This method missed its check: for six elements, differences between mean shifts were 0.32 V off, where 0.25 was allowed and predicting no change gives 0.44. That supports a large change's direction, and not its size. The other quantities are unchecked. No measured shift was compared for Sn. No measured shift was compared for Tm.", "limits": "There is no silicon channel, gate metal or fixed charge, and the layer was put at the interface by hand. The potentials have no explicit long-range electrostatics. PET-MAD's energies favour large dipoles more than r²SCAN's do, so it probably exaggerates differences between layers. The slab's free faces can set its gap. The melt's height is fixed by an assumed volume for each oxide, which the added thickness mostly repeats.", "note": "This is one small glass. Its step scatters from glass to glass by 0.6 to 1.2 V, depending on the layer, so only the mean of many is a prediction. A state's shares are as our DFT code divides it among the atoms, and another division would give other shares.", "caution": "Some of these results are doubtful; see the notes after them.", "zero_of_the_shifts": "The blank only adds HfO₂ to HfO₂, which should shift nothing, yet its vacuum step lies 0.26 ± 0.05 V from that of the stack with no layer, for an unknown cause. So the zero of these shifts is unsure by about that much, and those from the blank were mostly more negative than the measured ones. This layer's mean shift is negative from the blank and positive from the stack with no layer, so the calculation doesn't show which way it moves a threshold.", "threshold_shift_of_all_cells_V": {"mean": -0.07, "standard_error": 0.075, "cells": 117, "mean_from_the_stack_with_no_layer": 0.19}, "r2SCAN": {"vacuum_step_hafnia_less_silica_eV": -0.383, "slab_gap_eV": 2.497, "highest_filled_state_shares": {"O": 0.96, "Si": 0.0, "Hf": 0.04, "Sn": 0.0, "Tm": 0.0}, "lowest_empty_state_shares": {"O": 0.59, "Si": 0.04, "Hf": 0.03, "Sn": 0.32, "Tm": 0.01}, "threshold_shift_V": -1.006, "largest_force_left_eV_per_angstrom": 0.318, "dopants": {"Sn": {"effective_coordination_number": 5.06, "oxygen_bond_angstrom": 2.033, "share_of_its_oxygens_on_Si": 0.36, "share_of_its_oxygens_on_Hf": 0.56}, "Tm": {"effective_coordination_number": 5.68, "oxygen_bond_angstrom": 2.234, "share_of_its_oxygens_on_Si": 0.23, "share_of_its_oxygens_on_Hf": 0.69}}, "Si_O_Si_bridges": 41, "oxygens_on_one_Si": 14, "O_O_bonds": 0}, "structure_from_the_learned_potentials": {"cell_angstrom": [10.5, 10.5, 29.0], "elements": "O O O Si O O Si Si O O O O O O Si O O Si Si O O O Si O O Si Si Si Si O O O Si Si O O O O O O O O O Si O Si O O O O O O Si Si Si O Si O Si O Si O O Si O Si Si O O O O O O O Hf O O O Hf O O O Hf O O O O Hf Hf Hf O Hf Hf Hf O Hf Hf O Hf O Hf Hf O O O Hf Hf O O O O O Hf O O O Hf O O O Hf Hf O Hf O Hf Hf O O O O O O O O O Hf O O O O O O O O O Sn O Sn O O Sn Sn O Tm O O O Tm Sn O O O O O O Sn", "tags": "00101011101100111000011000001111010101111000110011001100011111110000110021212221121112122211212111211121221221111212221222212111111222112222121211111111111111111111111", "positions_angstrom": [[1.993, 1.491, 8.712], [4.124, 2.274, 7.315], [8.868, 8.229, 12.483], [9.264, 4.665, 5.791], [8.645, 9.07, 10.022], [5.684, 2.677, 5.284], [4.283, 9.918, 9.338], [3.872, 4.112, 11.033], [7.94, 0.971, 9.971], [8.797, 4.752, 7.346], [6.159, 4.923, 16.85], [2.626, 4.953, 11.635], [2.145, 7.383, 7.775], [10.11, 0.345, 8.468], [6.683, 5.514, 10.559], [6.647, 9.252, 11.922], [3.494, 3.519, 9.578], [0.971, 0.713, 7.705], [4.201, 2.12, 5.71], [4.209, 0.537, 5.347], [8.827, 8.846, 5.801], [1.692, 1.616, 12.823], [8.657, 10.354, 9.053], [0.707, 1.694, 6.422], [6.186, 9.282, 5.78], [2.077, 8.446, 6.543], [9.853, 7.606, 6.11], [4.667, 9.713, 6.168], [0.456, 0.658, 12.294], [4.469, 6.359, 15.355], [7.706, 5.035, 11.686], [6.842, 4.849, 9.067], [0.854, 7.152, 8.74], [8.722, 2.139, 10.761], [7.365, 2.613, 7.415], [5.161, 5.077, 10.942], [4.688, 10.034, 7.757], [2.751, 9.449, 9.54], [0.241, 5.851, 12.284], [0.543, 8.35, 9.78], [1.403, 10.035, 11.632], [10.065, 7.369, 7.737], [2.804, 2.816, 5.136], [7.881, 3.848, 8.332], [4.423, 0.772, 10.252], [5.16, 8.636, 11.721], [1.689, 9.894, 7.147], [1.978, 3.761, 7.413], [1.059, 5.871, 9.712], [7.087, 7.095, 10.547], [3.549, 8.567, 5.867], [7.71, 10.076, 7.804], [1.784, 8.84, 10.648], [1.485, 6.034, 11.296], [2.926, 2.761, 8.282], [8.186, 3.61, 5.118], [1.425, 3.113, 6.028], [5.014, 8.673, 10.095], [7.839, 8.378, 11.223], [4.878, 7.304, 12.581], [5.331, 6.262, 16.688], [8.066, 2.4, 12.209], [10.098, 10.402, 13.444], [9.212, 9.043, 13.86], [9.304, 6.249, 5.374], [7.235, 2.443, 5.792], [7.643, 9.903, 6.193], [7.726, 0.898, 5.502], [8.802, 3.293, 9.604], [0.735, 3.788, 14.448], [0.268, 4.088, 5.458], [0.856, 7.983, 5.559], [8.365, 4.859, 23.83], [9.414, 8.29, 20.152], [1.821, 3.106, 23.454], [6.35, 7.513, 16.848], [8.362, 1.359, 23.825], [0.349, 10.107, 22.068], [9.736, 8.356, 22.355], [4.588, 3.123, 18.02], [5.601, 1.177, 16.381], [0.347, 3.108, 22.066], [3.742, 7.732, 14.175], [9.632, 1.334, 20.183], [9.727, 4.975, 20.183], [3.072, 10.114, 21.87], [3.997, 8.357, 20.037], [1.821, 10.107, 23.456], [1.822, 6.605, 23.449], [7.072, 6.606, 23.457], [4.15, 9.981, 17.95], [8.817, 3.085, 19.634], [4.487, 8.359, 22.352], [5.542, 8.527, 18.466], [3.116, 8.359, 23.822], [9.98, 9.949, 19.13], [8.017, 6.467, 19.87], [4.42, 4.904, 20.222], [7.068, 3.106, 23.454], [2.48, 9.124, 15.664], [2.614, 3.078, 17.754], [0.172, 5.574, 18.373], [0.672, 1.358, 23.882], [5.954, 3.734, 14.089], [3.116, 4.856, 23.82], [9.735, 1.357, 22.354], [5.527, 3.19, 19.735], [5.924, 8.36, 23.882], [5.597, 3.106, 22.064], [9.971, 7.826, 14.765], [4.986, 9.074, 15.029], [7.73, 2.558, 15.966], [4.038, 10.434, 15.892], [3.074, 6.608, 21.866], [7.184, 4.53, 19.818], [5.6, 6.608, 22.068], [4.483, 1.356, 22.354], [0.674, 4.86, 23.88], [1.535, 2.034, 16.259], [8.323, 10.107, 21.871], [7.07, 10.107, 23.454], [9.733, 4.857, 22.355], [8.366, 8.357, 23.828], [5.655, 3.242, 15.945], [0.674, 8.354, 23.88], [3.186, 6.422, 19.616], [3.124, 10.481, 19.697], [8.101, 9.497, 14.914], [4.41, 6.705, 18.005], [7.145, 2.177, 18.853], [0.358, 5.916, 16.362], [8.322, 6.607, 21.872], [0.35, 6.606, 22.06], [5.923, 4.857, 23.879], [3.603, 3.559, 15.785], [7.287, 9.618, 17.929], [4.486, 4.857, 22.35], [5.921, 1.356, 23.88], [3.068, 3.102, 21.867], [3.114, 1.358, 23.83], [8.871, 6.517, 18.072], [8.319, 3.11, 21.87], [2.331, 1.623, 18.926], [5.602, 10.108, 22.061], [10.222, 8.9, 17.319], [1.908, 6.876, 14.537], [0.195, 5.762, 14.266], [2.049, 4.697, 18.813], [1.172, 7.847, 16.4], [9.976, 3.67, 17.982], [10.188, 1.509, 11.176], [7.442, 0.966, 17.206], [2.358, 2.688, 14.504], [1.333, 9.752, 19.458], [9.889, 2.736, 16.119], [9.404, 0.97, 17.491], [4.647, 1.389, 20.271], [6.566, 7.723, 19.852], [8.377, 8.137, 16.539], [7.683, 3.988, 13.296], [2.221, 7.518, 11.496], [3.988, 9.567, 12.459], [1.636, 7.12, 18.365], [4.031, 2.926, 12.145], [8.912, 4.792, 14.604], [3.722, 1.186, 14.251], [3.662, 0.997, 12.122]]}, "structure_after_r2SCAN": {"cell_angstrom": [10.5, 10.5, 29.0], "elements": "O O O Si O O Si Si O O O O O O Si O O Si Si O O O Si O O Si Si Si Si O O O Si Si O O O O O O O O O Si O Si O O O O O O Si Si Si O Si O Si O Si O O Si O Si Si O O O O O O O Hf O O O Hf O O O Hf O O O O Hf Hf Hf O Hf Hf Hf O Hf Hf O Hf O Hf Hf O O O Hf Hf O O O O O Hf O O O Hf O O O Hf Hf O Hf O Hf Hf O O O O O O O O O Hf O O O O O O O O O Sn O Sn O O Sn Sn O Tm O O O Tm Sn O O O O O O Sn", "tags": "00101011101100111000011000001111010101111000110011001100011111110000110021212221121112122211212111211121221221111212221222212111111222112222121211111111111111111111111", "positions_angstrom": [[1.993, 1.491, 8.712], [4.124, 2.274, 7.315], [8.922, 8.615, 12.477], [9.264, 4.665, 5.791], [8.676, 8.97, 9.914], [5.684, 2.677, 5.284], [4.343, 9.925, 9.32], [3.958, 4.134, 11.0], [8.07, 0.906, 10.046], [8.797, 4.752, 7.346], [6.764, 4.897, 16.571], [2.682, 4.937, 11.571], [2.145, 7.383, 7.775], [10.11, 0.345, 8.468], [6.81, 5.47, 10.664], [6.64, 9.324, 11.752], [3.557, 3.479, 9.577], [0.971, 0.713, 7.705], [4.201, 2.12, 5.71], [4.209, 0.537, 5.347], [8.827, 8.846, 5.801], [2.026, 1.528, 12.663], [8.684, 10.314, 9.04], [0.707, 1.694, 6.422], [6.186, 9.282, 5.78], [2.077, 8.446, 6.543], [9.853, 7.606, 6.11], [4.667, 9.713, 6.168], [0.668, 0.714, 12.229], [4.915, 6.33, 15.182], [7.814, 4.897, 11.748], [6.929, 4.87, 9.128], [0.854, 7.152, 8.74], [8.908, 2.111, 10.72], [7.365, 2.613, 7.415], [5.251, 5.064, 10.933], [4.688, 10.034, 7.757], [2.782, 9.65, 9.636], [0.363, 6.058, 12.185], [0.611, 8.368, 9.752], [1.272, 9.811, 11.76], [10.065, 7.369, 7.737], [2.804, 2.816, 5.136], [7.881, 3.848, 8.332], [4.682, 0.765, 10.211], [5.224, 8.565, 11.55], [1.689, 9.894, 7.147], [1.978, 3.761, 7.413], [1.073, 5.837, 9.646], [7.214, 7.057, 10.716], [3.549, 8.567, 5.867], [7.71, 10.076, 7.804], [1.844, 8.848, 10.643], [1.602, 6.056, 11.182], [2.926, 2.761, 8.282], [8.186, 3.61, 5.118], [1.425, 3.113, 6.028], [5.021, 8.58, 9.94], [7.907, 8.448, 11.219], [5.045, 7.235, 12.416], [5.896, 6.222, 16.431], [8.326, 2.313, 12.204], [10.261, 10.742, 13.505], [9.471, 9.313, 13.835], [9.304, 6.249, 5.374], [7.235, 2.443, 5.792], [7.643, 9.903, 6.193], [7.726, 0.898, 5.502], [8.861, 3.238, 9.541], [1.303, 3.995, 14.185], [0.268, 4.088, 5.458], [0.856, 7.983, 5.559], [9.01, 4.685, 23.512], [10.126, 8.104, 19.891], [2.466, 2.932, 23.136], [6.894, 7.504, 16.516], [9.008, 1.186, 23.508], [0.994, 9.934, 21.751], [10.381, 8.183, 22.038], [5.048, 3.076, 17.75], [6.164, 1.067, 16.114], [0.992, 2.935, 21.749], [4.111, 7.726, 14.087], [10.226, 1.211, 19.87], [10.261, 4.777, 19.869], [3.717, 9.94, 21.553], [4.617, 8.24, 19.764], [2.467, 9.933, 23.139], [2.467, 6.432, 23.132], [7.717, 6.433, 23.14], [4.73, 9.816, 17.67], [9.389, 2.837, 19.091], [5.133, 8.185, 22.035], [6.203, 8.475, 18.224], [3.761, 8.185, 23.505], [10.492, 9.807, 18.984], [8.419, 6.152, 19.668], [5.047, 4.76, 19.908], [7.713, 2.933, 23.137], [2.949, 9.16, 15.478], [3.042, 3.016, 17.463], [0.687, 5.558, 18.209], [1.318, 1.184, 23.565], [6.162, 3.707, 13.985], [3.761, 4.683, 23.503], [10.38, 1.183, 22.037], [6.089, 2.97, 19.411], [6.57, 8.187, 23.565], [6.243, 2.932, 21.747], [10.259, 8.022, 14.515], [5.421, 9.091, 14.756], [8.221, 2.464, 15.343], [4.531, 10.436, 15.699], [3.719, 6.435, 21.549], [7.741, 4.266, 19.53], [6.245, 6.435, 21.75], [5.128, 1.183, 22.037], [1.32, 4.686, 23.562], [1.992, 2.1, 15.866], [8.968, 9.934, 21.554], [7.716, 9.934, 23.137], [10.379, 4.684, 22.038], [9.011, 8.183, 23.51], [6.13, 3.151, 15.862], [1.32, 8.181, 23.563], [3.82, 6.274, 19.356], [3.696, 10.3, 19.4], [8.471, 9.721, 15.05], [5.058, 6.616, 17.792], [7.637, 2.102, 18.319], [0.541, 6.186, 16.187], [8.967, 6.434, 21.554], [0.995, 6.433, 21.743], [6.568, 4.683, 23.562], [4.093, 3.545, 15.606], [7.972, 9.532, 17.744], [5.132, 4.683, 22.033], [6.567, 1.183, 23.563], [3.714, 2.929, 21.55], [3.759, 1.185, 23.513], [9.305, 6.382, 17.938], [8.965, 2.937, 21.553], [2.963, 1.44, 18.483], [6.247, 9.934, 21.744], [10.714, 8.962, 17.105], [2.259, 6.935, 14.456], [0.522, 5.893, 14.133], [2.573, 4.651, 18.588], [1.705, 7.907, 16.311], [10.636, 3.706, 17.586], [10.437, 1.568, 11.075], [8.096, 0.684, 16.553], [2.907, 2.848, 14.178], [1.889, 9.652, 19.147], [10.392, 2.816, 15.696], [9.883, 1.23, 17.232], [5.243, 1.188, 19.941], [7.187, 7.62, 19.604], [9.007, 7.87, 16.404], [7.982, 3.83, 13.382], [2.433, 7.478, 11.278], [4.047, 9.48, 12.309], [2.231, 7.05, 18.086], [4.114, 2.968, 12.154], [9.356, 4.759, 14.478], [4.172, 1.196, 14.065], [3.976, 0.953, 12.06]]}, "notes_on_the_results": {"known_limit": "Where our DFT code holds a lanthanide's 4f shell in the core, it uses pslibrary's PAW files with an added f projector. That projector was set by agreement with VASP, so a repeat in VASP isn't wholly independent. "}, "run_times": ["melt and quench of 2 cells with the learned potential PET-MAD, 64 runs (167 atoms): 2,134 to 5,450 s each on 4 vCPUs (AMD EPYC, Intel Xeon).", "r²SCAN relaxation in our DFT code, 127 runs (167 atoms): 148 to 1,973 s each on 16 vCPUs (AMD EPYC, Intel Xeon).", "HSE06 single point in our DFT code, 4 runs (167 atoms): 492 to 807 s each on 16 vCPUs (AMD EPYC)."]}